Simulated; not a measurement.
{"material": "amorphous SiO₂/largely crystalline HfO₂ with an oxide layer of 50% Ba and 50% Li", "family": "dipole layers between amorphous silica and largely crystalline hafnia", "design": {"dopant": "Li", "codopant": "Ba", "share": 50}, "added_cations_1e14_per_cm2": {"Ba": 3.63, "Li": 3.63}, "method": "Learned potentials made this structure. NEP89 quenched the two films, and PET-MAD relaxed them, and then, with every mass set to 25 u, melted the middle of the stack at 5000 K, held it at 3200 K for 4.5 ps, cooled it to 1400 K in 9 ps and then to 100 K, and relaxed it. r²SCAN at 500 eV (PAW, Γ point, dipole correction) then relaxed it for up to 12 steps, towards 0.12 eV/Å. Atoms tagged 0 stayed where the potentials put them, and those tagged 2 moved as one body. The undoped stacks' and crystalline oxides' values were calculated beforehand in the DFT code, with the same PAW files. A threshold shift is the vacuum step of a blank, which is the same stack with a layer of HfO₂, less this stack's.", "check_against_measurements": "This method missed its check: for six elements, differences between mean shifts were 0.32 V off, where 0.25 was allowed and predicting no change gives 0.44. That supports a large change's direction, and not its size. The other quantities are unchecked. No measured shift was compared for Ba. No measured shift was compared for Li.", "limits": "There is no silicon channel, gate metal or fixed charge, and the layer was put at the interface by hand. The potentials have no explicit long-range electrostatics. PET-MAD's energies favour large dipoles more than r²SCAN's do, so it probably exaggerates differences between layers. The slab's free faces can set its gap. The melt's height is fixed by an assumed volume for each oxide, which the added thickness mostly repeats.", "note": "This is one small glass. Its step scatters from glass to glass by 0.6 to 1.2 V, depending on the layer, so only the mean of many is a prediction. A state's shares are as the DFT code divides it among the atoms, and another division would give other shares.", "zero_of_the_shifts": "The blank only adds HfO₂ to HfO₂, which should shift nothing, yet its vacuum step lies 0.26 ± 0.05 V from that of the stack with no layer, for an unknown cause. So the zero of these shifts is unsure by about that much, and those from the blank were mostly more negative than the measured ones.", "threshold_shift_of_all_cells_V": {"mean": -1.158, "standard_error": 0.077, "cells": 126, "mean_from_the_stack_with_no_layer": -0.893}, "r2SCAN": {"vacuum_step_hafnia_less_silica_eV": -3.258, "slab_gap_eV": 2.47, "highest_filled_state_shares": {"O": 0.95, "Si": 0.03, "Hf": 0.0, "Li": 0.01, "Ba": 0.01}, "lowest_empty_state_shares": {"O": 0.39, "Si": 0.0, "Hf": 0.61, "Li": 0.0, "Ba": 0.0}, "threshold_shift_V": 1.631, "largest_force_left_eV_per_angstrom": 0.493, "dopants": {"Ba": {"effective_coordination_number": 4.98, "oxygen_bond_angstrom": 2.717, "share_of_its_oxygens_on_Si": 0.84, "share_of_its_oxygens_on_Hf": 0.37}, "Li": {"effective_coordination_number": 3.39, "oxygen_bond_angstrom": 1.996, "share_of_its_oxygens_on_Si": 0.85, "share_of_its_oxygens_on_Hf": 0.31}}, "Si_O_Si_bridges": 41, "oxygens_on_one_Si": 15, "O_O_bonds": 0}, "structure_from_the_learned_potentials": {"cell_angstrom": [10.5, 10.5, 29.0], "elements": "O O O Si O Si Si Si O O O O O O Si O Si Si O O O O O O Si O Si O O Si Si Si O Si O O O Si Si O O O O O O O O Si O O O Si O Si O O O O O O Si O Si O Si O Si O Si O Si O O O O O O O Hf O O O O O O Hf Hf Hf O Hf O Hf O O Hf O O O O O O O O O O Hf O O Hf O O O O Hf O Hf Hf O O O O Hf O Hf O O Hf O O O Hf Hf O O Hf Hf Hf Hf O Hf Hf O O Hf O O Li Li Li O O Ba Ba O Li Ba O Ba", "tags": "10100011111111100111100011000101010111110011101110101110000000100111000011211211212212221111122212121121122211221111222221211221111121222221222111111111111111", "positions_angstrom": [[5.532, 7.871, 11.669], [4.009, 0.845, 6.003], [2.321, 3.208, 9.563], [4.506, 9.771, 6.118], [3.148, 3.468, 6.47], [2.521, 4.906, 7.066], [3.198, 4.724, 10.04], [8.95, 2.98, 9.519], [9.869, 9.282, 13.06], [0.26, 6.213, 12.717], [9.308, 1.915, 13.148], [0.051, 5.984, 18.338], [2.007, 5.012, 11.18], [8.564, 4.685, 12.193], [5.9, 9.472, 11.642], [4.399, 2.02, 8.363], [7.486, 9.611, 6.309], [3.677, 2.309, 9.774], [4.962, 10.253, 12.656], [1.113, 1.188, 12.204], [8.346, 7.312, 12.427], [7.993, 0.663, 6.168], [10.472, 0.589, 6.552], [8.596, 8.468, 5.895], [8.842, 8.817, 11.935], [6.568, 5.562, 10.808], [9.773, 7.464, 6.45], [3.448, 8.718, 5.406], [9.188, 4.302, 8.58], [3.582, 9.93, 15.74], [3.411, 1.947, 7.065], [9.164, 6.014, 12.857], [0.634, 7.739, 5.561], [0.029, 2.369, 12.23], [2.069, 1.305, 7.723], [4.373, 0.837, 15.981], [3.289, 4.37, 16.165], [9.824, 5.887, 15.812], [1.443, 5.094, 12.638], [7.569, 3.159, 10.337], [2.666, 6.396, 6.358], [0.243, 10.16, 8.948], [9.161, 8.734, 10.364], [4.41, 3.572, 10.568], [0.776, 3.654, 13.01], [9.349, 5.873, 6.378], [5.848, 9.857, 10.054], [2.425, 5.583, 15.461], [1.209, 8.033, 10.24], [8.902, 1.745, 8.446], [3.359, 1.042, 10.666], [9.834, 4.478, 7.091], [4.011, 6.077, 10.615], [7.1, 4.201, 11.504], [10.13, 2.691, 10.635], [1.863, 9.152, 7.246], [10.144, 7.732, 8.027], [6.03, 9.548, 5.536], [9.42, 3.087, 6.286], [0.948, 4.583, 7.24], [9.185, 1.55, 6.846], [3.348, 5.159, 8.424], [5.457, 6.701, 10.516], [7.209, 9.273, 7.872], [2.166, 7.961, 6.132], [7.448, 9.658, 12.197], [10.499, 8.567, 9.407], [6.311, 3.522, 12.723], [1.078, 0.036, 7.608], [4.611, 9.432, 7.715], [5.838, 8.989, 8.67], [5.655, 7.423, 9.058], [8.599, 2.181, 18.47], [5.225, 6.028, 17.808], [1.601, 4.29, 23.541], [8.116, 4.495, 19.449], [5.59, 9.47, 18.006], [4.04, 0.781, 23.591], [9.828, 0.688, 17.682], [9.898, 7.462, 16.242], [1.636, 2.544, 21.585], [0.599, 2.496, 17.771], [1.6, 0.79, 23.538], [6.852, 7.785, 23.542], [0.554, 0.772, 19.816], [5.477, 4.285, 22.068], [0.229, 4.287, 22.066], [8.146, 6.034, 23.166], [2.895, 4.547, 19.215], [6.944, 2.722, 19.485], [6.024, 0.82, 19.804], [1.648, 6.094, 19.529], [2.78, 6.924, 16.3], [4.043, 4.283, 23.592], [5.477, 0.783, 22.069], [9.29, 0.786, 23.594], [0.498, 7.906, 19.954], [1.638, 9.535, 21.584], [3.106, 9.723, 17.441], [9.293, 4.285, 23.592], [8.482, 9.783, 18.334], [5.634, 7.746, 19.926], [9.609, 2.538, 21.776], [0.827, 5.268, 15.663], [8.244, 7.731, 19.978], [8.144, 9.533, 23.167], [9.614, 9.538, 21.778], [4.361, 2.533, 21.778], [6.923, 9.321, 19.52], [5.76, 2.604, 17.825], [6.887, 6.036, 21.583], [9.612, 6.036, 21.772], [5.617, 4.295, 19.833], [4.376, 4.172, 17.951], [2.883, 7.663, 19.04], [9.722, 4.013, 18.363], [8.143, 2.535, 23.169], [4.362, 9.532, 21.776], [6.888, 9.53, 21.585], [6.852, 4.287, 23.539], [1.602, 7.784, 23.535], [4.546, 0.791, 18.088], [1.638, 6.032, 21.579], [9.506, 7.86, 18.338], [7.72, 7.037, 17.721], [4.362, 6.033, 21.776], [0.226, 0.789, 22.068], [3.138, 0.618, 19.638], [0.489, 9.433, 17.827], [0.529, 4.097, 19.964], [1.847, 9.513, 19.355], [1.855, 2.383, 19.467], [9.294, 7.784, 23.588], [9.295, 0.592, 15.876], [0.229, 7.784, 22.064], [5.48, 7.783, 22.069], [2.893, 6.032, 23.164], [2.892, 2.535, 23.167], [4.042, 7.782, 23.592], [6.883, 6.203, 19.338], [2.894, 9.532, 23.166], [6.886, 2.534, 21.586], [6.849, 0.784, 23.539], [4.302, 7.823, 17.482], [9.067, 4.669, 16.613], [2.558, 5.482, 13.824], [1.151, 8.618, 15.97], [1.348, 1.568, 10.226], [10.37, 0.405, 13.734], [3.219, 2.402, 17.948], [2.266, 9.86, 14.872], [4.095, 2.124, 12.898], [2.338, 9.279, 12.009], [8.894, 5.837, 14.469], [2.104, 2.828, 16.479], [7.918, 3.039, 14.66], [4.66, 8.694, 15.675], [7.79, 8.988, 14.956]]}, "structure_after_r2SCAN": {"cell_angstrom": [10.5, 10.5, 29.0], "elements": "O O O Si O Si Si Si O O O O O O Si O Si Si O O O O O O Si O Si O O Si Si Si O Si O O O Si Si O O O O O O O O Si O O O Si O Si O O O O O O Si O Si O Si O Si O Si O Si O O O O O O O Hf O O O O O O Hf Hf Hf O Hf O Hf O O Hf O O O O O O O O O O Hf O O Hf O O O O Hf O Hf Hf O O O O Hf O Hf O O Hf O O O Hf Hf O O Hf Hf Hf Hf O Hf Hf O O Hf O O Li Li Li O O Ba Ba O Li Ba O Ba", "tags": "10100011111111100111100011000101010111110011101110101110000000100111000011211211212212221111122212121121122211221111222221211221111121222221222111111111111111", "positions_angstrom": [[5.466, 7.858, 11.664], [4.009, 0.845, 6.003], [2.304, 3.17, 9.612], [4.506, 9.771, 6.118], [3.148, 3.468, 6.47], [2.521, 4.906, 7.066], [3.128, 4.757, 10.018], [8.839, 2.98, 9.486], [9.775, 8.943, 13.046], [-0.158, 5.878, 12.481], [9.564, 1.784, 13.296], [-0.802, 5.833, 18.022], [1.86, 5.11, 11.037], [8.205, 4.41, 11.98], [5.883, 9.461, 11.626], [4.399, 2.02, 8.363], [7.486, 9.611, 6.309], [3.711, 2.332, 9.785], [5.006, 10.146, 12.786], [1.097, 1.015, 11.902], [8.131, 7.154, 11.998], [7.993, 0.663, 6.168], [10.472, 0.589, 6.552], [8.596, 8.468, 5.895], [8.734, 8.661, 11.883], [6.325, 5.438, 10.725], [9.773, 7.464, 6.45], [3.448, 8.718, 5.406], [9.188, 4.302, 8.58], [2.73, 9.653, 15.513], [3.411, 1.947, 7.065], [8.745, 5.793, 12.545], [0.634, 7.739, 5.561], [0.074, 2.233, 12.146], [2.069, 1.305, 7.723], [3.62, 0.522, 15.674], [2.545, 4.103, 15.793], [9.093, 5.742, 15.495], [1.218, 5.046, 12.456], [7.331, 3.044, 10.086], [2.666, 6.396, 6.358], [0.243, 10.16, 8.948], [9.1, 8.83, 10.327], [4.384, 3.671, 10.522], [0.984, 3.476, 12.831], [9.349, 5.873, 6.378], [5.807, 9.855, 10.059], [1.722, 5.439, 15.305], [1.097, 7.959, 10.226], [8.902, 1.745, 8.446], [3.514, 1.039, 10.676], [9.834, 4.478, 7.091], [3.848, 6.199, 10.606], [6.725, 3.98, 11.283], [9.953, 2.682, 10.67], [1.863, 9.152, 7.246], [10.144, 7.732, 8.027], [6.03, 9.548, 5.536], [9.42, 3.087, 6.286], [0.948, 4.583, 7.24], [9.185, 1.55, 6.846], [3.348, 5.159, 8.424], [5.351, 6.693, 10.484], [7.209, 9.273, 7.872], [2.166, 7.961, 6.132], [7.406, 9.588, 12.212], [10.427, 8.582, 9.394], [6.001, 3.233, 12.509], [1.078, 0.036, 7.608], [4.611, 9.432, 7.715], [5.838, 8.989, 8.67], [5.655, 7.423, 9.058], [7.779, 2.041, 18.163], [4.505, 5.781, 17.477], [0.742, 4.101, 23.155], [7.246, 4.337, 19.046], [4.805, 9.333, 17.631], [3.181, 0.592, 23.205], [8.97, 0.536, 17.36], [9.064, 7.299, 15.962], [0.777, 2.355, 21.199], [-0.249, 2.334, 17.371], [0.741, 0.601, 23.152], [5.994, 7.596, 23.156], [-0.294, 0.627, 19.469], [4.618, 4.096, 21.682], [-0.63, 4.098, 21.68], [7.287, 5.844, 22.78], [2.044, 4.356, 18.845], [6.096, 2.532, 19.112], [5.174, 0.632, 19.455], [0.85, 5.958, 19.117], [2.005, 6.532, 16.474], [3.184, 4.094, 23.206], [4.618, 0.594, 21.683], [8.431, 0.597, 23.208], [-0.345, 7.751, 19.576], [0.779, 9.346, 21.198], [2.286, 9.52, 17.174], [8.434, 4.096, 23.206], [7.776, 9.692, 18.272], [4.746, 7.539, 19.521], [8.75, 2.349, 21.39], [0.108, 5.115, 15.369], [7.432, 7.473, 19.667], [7.285, 9.344, 22.781], [8.755, 9.349, 21.392], [3.502, 2.344, 21.392], [6.122, 9.089, 19.125], [4.919, 2.414, 17.472], [6.028, 5.847, 21.197], [8.753, 5.847, 21.386], [4.756, 4.082, 19.502], [3.548, 3.97, 17.594], [2.108, 7.56, 18.901], [8.886, 3.85, 18.01], [7.284, 2.346, 22.783], [3.503, 9.343, 21.39], [6.03, 9.341, 21.199], [5.993, 4.098, 23.153], [0.743, 7.595, 23.149], [3.725, 0.62, 17.76], [0.779, 5.843, 21.194], [8.707, 7.764, 17.974], [6.724, 7.26, 17.426], [3.504, 5.844, 21.39], [-0.633, 0.6, 21.682], [2.29, 0.47, 19.305], [-0.345, 9.316, 17.464], [-0.321, 3.917, 19.595], [1.0, 9.365, 18.987], [1.012, 2.221, 19.076], [8.435, 7.594, 23.202], [8.132, 0.334, 15.696], [-0.63, 7.595, 21.678], [4.622, 7.594, 21.683], [2.034, 5.843, 22.778], [2.033, 2.346, 22.781], [3.183, 7.593, 23.206], [6.079, 6.03, 18.977], [2.035, 9.343, 22.78], [6.027, 2.345, 21.2], [5.99, 0.595, 23.153], [3.557, 7.594, 17.377], [8.263, 4.566, 16.281], [2.084, 5.701, 13.734], [-0.174, 8.612, 14.774], [1.27, 1.519, 10.017], [10.596, 0.08, 13.324], [2.376, 2.204, 17.566], [1.499, 9.699, 14.531], [3.717, 2.007, 12.927], [2.504, 9.043, 11.745], [8.284, 5.716, 14.11], [1.235, 2.663, 16.033], [7.609, 2.657, 14.302], [3.727, 8.343, 15.442], [6.491, 8.885, 14.79]]}, "run_times": ["melt and quench of 2 cells with the learned potential PET-MAD, 64 runs (158 atoms): 1,966 to 4,964 s each on 4 vCPUs (AMD EPYC, Intel Xeon).", "r²SCAN relaxation, 126 runs (158 atoms): 101 to 1,729 s each on 16 vCPUs (AMD EPYC, Intel Xeon).", "HSE06 single point, 4 runs (158 atoms): 410 to 620 s each on 16 vCPUs (AMD EPYC)."]}